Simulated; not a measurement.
{"formula": "VNi2P2", "space_group": "P-3m1", "property": "magnetic ground state among collinear orders", "method": {"name": "r²SCAN", "program": "dft", "known_error": "On metals of V to Ni other than oxides and halides in our tests, it told rightly whether a magnet has a net moment or is an antiferromagnet in 82 of 96, made strong magnets' net moments 14% too large on average, and gave moments to 13 of 22 that have no magnetic order. Its competing phases and elements may have used any of our builds. Put on one zero, their energies agreed within 0.13 meV per atom in nine of ten, but about one magnetic run in fifty ended in another state."}, "notes": ["The moments are spins alone, and a site's is that within a sphere whose radius is about 0.4 of its atom's shortest bond.", "Plain r²SCAN's moments in the antiferromagnetic metals that we tested were about right where the measured ones are large, but 1 to 2 μB too high where those are about 2 μB or less. Plain r²SCAN also gives moments, small or large, to many metals that have no magnetic order."], "caution": "Some of these results are doubtful; see the notes after them.", "values": {"magnetic_order": "antiferromagnetic", "kind_of_order_is_decided_in_this_method": true, "net_moment_μB_per_formula_unit": 0.0, "site_moments_μB": {"V": [1.18, -1.18]}, "list_of_orders": [{"order": "spins opposed in none of the V–V pairs at 3.66 Å, all at 5.54 Å and none at 6.34 Å", "energy_meV_per_magnetic_atom": -27}, {"order": "the ground state's order (spins opposed in 2/3 of the V–V pairs at 3.66 Å, all at 5.54 Å and 2/3 at 6.34 Å)", "energy_meV_per_magnetic_atom": -25}, {"order": "spins opposed in 2/3 of the V–V pairs at 3.66 Å, all at 5.54 Å and 1/3 at 6.34 Å", "energy_meV_per_magnetic_atom": -24}, {"order": "spins opposed in 1/3 of the V–V pairs at 3.66 Å, all at 5.54 Å and 2/3 at 6.34 Å", "energy_meV_per_magnetic_atom": -13.2}, {"order": "parallel spins", "energy_meV_per_magnetic_atom": 0}]}, "structure": {"cell": {"a": 3.638, "c": 5.583}, "sites": [["V", "1a", 0, 0, 0], ["Ni", "2d", "1/3", "2/3", 0.3487], ["P", "2d", "1/3", "2/3", 0.7506]], "relaxed_in": "r²SCAN", "starting_structure": "a calculated one from the Alexandria database"}, "ground_state": {"method": "r²SCAN", "program": "dft", "energy_above_hull_meV_per_atom": 68}, "notes_on_the_results": {"notes": ["By their coarse meshes of k-points, the list's energies can be several meV off.", "Spins are opposed in 2/3 of the V–V pairs at 3.64 Å. The spins form alternating (011) layers, 2.7 Å apart.", "This is the lowest state found from eight collinear starts. The list's distances and energies, per V, are from rougher runs with fewer k-points, on the structure relaxed from parallel spins. With the two compared states relaxed and with the full k-points, this state lies 33 meV per V below parallel spins. The order that is lowest in the list has no final run to set against this one, so the pattern of the opposed spins is in doubt. The list leaves out further states, from −3.0 up.", "By our own fit to the orders' energies, the couplings compete. So a non-collinear order, which this search leaves out, is likely to be lower.", "In its magnetic order, a distortion strains the crystal by up to 0.7%, which is averaged out in the structure that is given."]}}